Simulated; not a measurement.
{"formula": "TlInGeF6", "space_group": "P3m1", "property": "spin–orbit splittings at the band edges", "method": {"name": "r²SCAN with spin–orbit coupling", "program": "dft", "known_error": "In our tests on 11 semiconductors with no atom heavier than tellurium, r²SCAN's split-off energies were typically 5% under the measured ones (in Carrier and Wei, arXiv:cond-mat/0403409), while its gaps are usually too narrow, and its spin splittings have had only one test against measurement (Sakano et al., arXiv:1205.3005)."}, "notes": ["The bands, and so the gap, were made self-consistent with spin–orbit coupling, with no atom moved.", "The remaining notes are on the crystal's structure and ground state.", "Without spin–orbit coupling, the gap in r²SCAN of a halide of Tl or Pb is typically about 10% too narrow.", "With spin–orbit coupling a gap in r²SCAN is usually too narrow, so it needn't be nearer the real one than the gap without."], "values": {"r²SCAN_gap_without_the_coupling_eV": 4.02, "r²SCAN_gap_with_the_coupling_eV": 3.73, "valence_top_at": "H", "conduction_bottom_at": "K", "valence_spin_splitting_meV": 1, "conduction_spin_splitting_meV": 330}, "structure": {"cell": {"a": 5.834, "c": 4.905}, "sites": [["Tl", "1a", 0, 0, 0], ["In", "1b", "1/3", "2/3", 0.4226], ["Ge", "1c", "2/3", "1/3", 0.6698], ["F", "3d", 0.5185, 0.4815, 0.8759], ["F", "3d", 0.8143, 0.1857, 0.4608]], "relaxed_in": "r²SCAN", "starting_structure": "a calculated one from the Alexandria database"}, "ground_state": {"method": "r²SCAN", "program": "dft", "energy_above_hull_meV_per_atom": 81, "magnetic_order": "none"}, "notes_on_the_results": {"notes": ["Without the coupling, neither edge is a threefold level that lies clear of the other bands, so no split-off energy is given.", "Spins at the valence edge: the band's two branches lie 1.2 meV apart. The edge is a valley away from the k-points at which time reversal makes them meet, so it has no linear coefficient.", "Spins at the conduction edge: the band's two branches lie 334 meV apart, with their spins along [0 0 1]. The edge is a valley away from the k-points at which time reversal makes them meet, so it has no linear coefficient."]}, "run_times": {"this_property": ["r²SCAN+SOC single point with band energies (9 atoms, 80 k-points, with a search for the band edges over many further k-points): 14 s on 16 vCPUs (AMD EPYC)."]}}